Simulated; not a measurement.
{"material": "amorphous Ta₀.₈Ti₀.₂O₂.₄ on GaN", "family": "amorphous insulators on GaN and silicon carbide", "design": {"channel": "GaN", "host": "Ta", "guest": "Ti", "share": 0.2, "nitrogen": 0}, "what": "one cell of amorphous Ta₀.₈Ti₀.₂O₂.₄", "formula": "Ta24Ti6O72", "method": "Quenched from the melt with the learned potential PET-MAD, which also gave the vibrations, and relaxed with its cell in r²SCAN (our DFT code). The gap with vibrations is from one snapshot, so its difference from the gap at rest is noisy. A gap is at Γ. It passes over one filled level for every 20 anions, and up to as many empty ones that are spread over fewer than ten atoms. The optical permittivity is from r²SCAN in VASP.", "check_against_measurements": {"summary": "Barriers for holes were compared with 18 photoemission values from three groups, mostly of simple oxides on GaN. A change of insulator within one group's values was 0.63 eV off, against 1.03 eV for predicting no change, but among the metal oxides alone it was hardly better than predicting no change. Barriers for electrons failed the same check (1.6 eV off, no better than no change), and oxynitrides, the interface's own dipole and the other properties are unchecked.", "properties": {"barrier for holes": {"bar": "missed, with an error in a change of 0.63 eV, where 0.5 was allowed and predicting no change gives 1.03", "least_change_taken_as_resolved": "0.65 eV"}}, "failed": {"barrier for electrons": "an error in a change of 1.63 eV, against a bar of 0.50 and 1.60 for predicting no change"}}, "known_limit": "Against 12 measured cases on GaN and SiC, ten of this method's conduction edges were within about 0.8 eV, as often high as low. MgO's was about 3 eV too low, and that of an oxide of Al and Ti 1.5 eV too high. So a change in the barrier for electrons between insulators was no better than predicting none.", "caveats": ["By our own rule, a cell is partly crystallised if its cations' strongest Bragg peak is over half a perfect crystal's. Glassy ones have 0.15 to 0.4 of it, and some lie between.", "The hybrid's gaps of these glasses can miss those of real films by about 2 eV either way. Silica's is 9.9 eV against a measured 8.9 (Afanas'ev and Stesmans, 2000), and MgO's barriers on GaN are 2.3 eV for holes and 0.1 for electrons, against a measured 1.2 and 2.8 (Supardan and colleagues, 2019)."], "quench_ps": 13.8, "partly_crystallised": false, "density_g_cm3": 5.958, "optical_permittivity_zz": 3.973, "gap_ev": {"r2scan": 3.657, "hse06": 4.764, "dielectric_dependent_pbe0": 5.548, "dielectric_dependent_pbe0_with_vibrations": 5.44}, "cations": {"Ta": {"anions_around": 5.583, "median_bond_angstrom": 1.956}, "Ti": {"anions_around": 4.833, "median_bond_angstrom": 1.881}}, "largest_force_left_ev_angstrom": 0.041, "structure_from_learned_potential": {"lattice_angstrom": [[11.93, 0.0, 0.0], [0.0, 11.93, 0.0], [0.0, 0.0, 11.93]], "sites_fractional": [["Ta", 0.1712, 0.5425, 0.1922], ["O", 0.6702, 0.8445, 0.5345], ["Ta", 0.8447, 0.5472, 0.9595], ["O", 0.4701, 0.4681, 0.3555], ["Ti", 0.9142, 0.7785, 0.7948], ["O", 0.8189, 0.7351, 0.2889], ["O", 0.0755, 0.229, 0.49], ["Ta", 0.0645, 0.7643, 0.0332], ["O", 0.1862, 0.8943, 0.0135], ["O", 0.2336, 0.2706, 0.6491], ["O", 0.2128, 0.3971, 0.8213], ["Ta", 0.7167, 0.9826, 0.1039], ["O", 0.3955, 0.1885, 0.1993], ["O", 0.1585, 0.7017, 0.1395], ["O", 0.593, 0.3171, 0.2568], ["Ta", 0.2282, 0.431, 0.6605], ["Ti", 0.4044, 0.0662, 0.5342], ["Ta", 0.9132, 0.8687, 0.2835], ["Ta", 0.7311, 0.4225, 0.7248], ["Ta", 0.5197, 0.7878, 0.5163], ["O", 0.7823, 0.4245, 0.8708], ["O", 0.5766, 0.6174, 0.1754], ["O", 0.4134, 0.6707, 0.4797], ["O", 0.0155, 0.8521, 0.4109], ["O", 0.8216, 0.2565, 0.5044], ["O", 0.1955, 0.4996, 0.0408], ["O", 0.1132, 0.0892, 0.7858], ["O", 0.9593, 0.2708, 0.184], ["O", 0.784, 0.4236, 0.3069], ["Ta", 0.1929, 0.7534, 0.7295], ["O", 0.6414, 0.814, 0.1288], ["O", 0.6794, 0.2797, 0.7025], ["Ti", 0.1013, 0.9832, 0.8941], ["Ta", 0.9916, 0.119, 0.1482], ["O", 0.557, 0.7997, 0.3561], ["O", 0.1976, 0.8888, 0.8005], ["O", 0.7041, 0.6099, 0.9966], ["Ta", 0.6699, 0.205, 0.5513], ["Ta", 0.95, 0.334, 0.5478], ["O", 0.0304, 0.7492, 0.7078], ["Ta", 0.6286, 0.4384, 0.3631], ["O", 0.61, 0.0639, 0.2008], ["O", 0.0448, 0.0203, 0.572], ["Ta", 0.1202, 0.1542, 0.6404], ["O", 0.9791, 0.848, 0.1457], ["O", 0.9491, 0.6622, 0.0222], ["O", 0.6106, 0.5194, 0.7245], ["O", 0.5387, 0.7132, 0.6571], ["O", 0.5121, 0.1513, 0.5935], ["Ta", 0.5915, 0.9387, 0.8973], ["O", 0.8411, 0.0784, 0.0941], ["O", 0.8528, 0.4443, 0.627], ["O", 0.9935, 0.3876, 0.3906], ["O", 0.0177, 0.5463, 0.2293], ["O", 0.2525, 0.2266, 0.3767], ["Ti", 0.1632, 0.3427, 0.4124], ["O", 0.2043, 0.811, 0.5765], ["O", 0.6568, 0.5955, 0.3758], ["O", 0.63, 0.1594, 0.4078], ["Ta", 0.4695, 0.6056, 0.7533], ["Ta", 0.1417, 0.5211, 0.8887], ["O", 0.4839, 0.5809, 0.9143], ["O", 0.9963, 0.4833, 0.8954], ["O", 0.847, 0.6485, 0.8258], ["O", 0.3811, 0.4984, 0.6804], ["O", 0.281, 0.6009, 0.2904], ["O", 0.0481, 0.0741, 0.0053], ["O", 0.145, 0.6888, 0.9039], ["Ta", 0.9211, 0.4155, 0.2392], ["O", 0.6077, 0.0557, 0.0016], ["Ta", 0.5587, 0.6744, 0.0229], ["Ta", 0.1344, 0.9254, 0.4894], ["O", 0.4116, 0.7491, 0.0721], ["Ta", 0.5361, 0.1711, 0.2775], ["O", 0.3442, 0.9716, 0.1807], ["Ta", 0.3414, 0.8862, 0.0539], ["O", 0.9938, 0.8683, 0.9053], ["O", 0.0885, 0.4304, 0.5838], ["O", 0.7389, 0.9078, 0.9591], ["Ti", 0.3598, 0.5489, 0.4088], ["O", 0.9892, 0.2435, 0.6755], ["O", 0.9748, 0.0273, 0.272], ["Ti", 0.7172, 0.9374, 0.6432], ["O", 0.4246, 0.0898, 0.3832], ["O", 0.635, 0.3718, 0.5012], ["O", 0.1718, 0.577, 0.7298], ["O", 0.5699, 0.781, 0.9038], ["O", 0.2141, 0.983, 0.3686], ["O", 0.3452, 0.7081, 0.7639], ["O", 0.4402, 0.9155, 0.5489], ["Ta", 0.6579, 0.7214, 0.2674], ["O", 0.2717, 0.4441, 0.4876], ["O", 0.4268, 0.9489, 0.942], ["Ta", 0.2786, 0.1065, 0.2721], ["O", 0.1539, 0.1348, 0.1855], ["O", 0.8308, 0.874, 0.7151], ["O", 0.8651, 0.4622, 0.0944], ["O", 0.1783, 0.4024, 0.2688], ["O", 0.7482, 0.0741, 0.5928], ["O", 0.2539, 0.0593, 0.5756], ["O", 0.777, 0.9405, 0.2551], ["O", 0.6075, 0.9711, 0.7466]]}, "structure_after_r2scan": {"lattice_angstrom": [[11.793, -0.163, 0.036], [-0.163, 11.355, -0.037], [0.036, -0.037, 12.037]], "sites_fractional": [["Ta", 0.1863, 0.5738, 0.1956], ["O", 0.6861, 0.843, 0.5321], ["Ta", 0.8447, 0.5326, 0.9599], ["O", 0.4572, 0.4824, 0.3269], ["Ti", 0.9006, 0.7605, 0.8091], ["O", 0.8185, 0.7204, 0.316], ["O", 0.073, 0.2267, 0.4852], ["Ta", 0.0616, 0.7815, 0.0164], ["O", 0.177, 0.9161, 0.0113], ["O", 0.2405, 0.2626, 0.6397], ["O", 0.2189, 0.3817, 0.8243], ["Ta", 0.7094, 0.9724, 0.0866], ["O", 0.3989, 0.1845, 0.1943], ["O", 0.1847, 0.7329, 0.1174], ["O", 0.5991, 0.3285, 0.2489], ["Ta", 0.2423, 0.4295, 0.6662], ["Ti", 0.4072, 0.0547, 0.5262], ["Ta", 0.9175, 0.8533, 0.2882], ["Ta", 0.7509, 0.4524, 0.7328], ["Ta", 0.5364, 0.7652, 0.5035], ["O", 0.7891, 0.3994, 0.8756], ["O", 0.6021, 0.604, 0.1909], ["O", 0.4074, 0.6623, 0.4801], ["O", 0.0219, 0.8372, 0.4076], ["O", 0.8206, 0.2672, 0.4919], ["O", 0.2093, 0.503, 0.0524], ["O", 0.1136, 0.1109, 0.7841], ["O", 0.9502, 0.2785, 0.197], ["O", 0.7844, 0.4643, 0.3137], ["Ta", 0.1936, 0.7538, 0.738], ["O", 0.62, 0.8067, 0.1115], ["O", 0.6857, 0.312, 0.6798], ["Ti", 0.1011, 0.0094, 0.896], ["Ta", 0.9857, 0.1251, 0.1521], ["O", 0.5559, 0.8286, 0.3446], ["O", 0.1908, 0.8998, 0.7995], ["O", 0.7048, 0.5945, 0.9979], ["Ta", 0.6666, 0.2137, 0.5462], ["Ta", 0.9501, 0.3433, 0.5452], ["O", 0.024, 0.7412, 0.7317], ["Ta", 0.6178, 0.4666, 0.3503], ["O", 0.6229, 0.0711, 0.1897], ["O", 0.0411, 0.0047, 0.5741], ["Ta", 0.1146, 0.151, 0.6312], ["O", 0.9854, 0.8151, 0.1555], ["O", 0.9294, 0.6887, 0.972], ["O", 0.6182, 0.5333, 0.7426], ["O", 0.5375, 0.7156, 0.6551], ["O", 0.5106, 0.1534, 0.5869], ["Ta", 0.5689, 0.9156, 0.8929], ["O", 0.8424, 0.0654, 0.0851], ["O", 0.8663, 0.4633, 0.6202], ["O", 0.0039, 0.4024, 0.3885], ["O", 0.0308, 0.5692, 0.228], ["O", 0.2509, 0.2306, 0.3695], ["Ti", 0.1715, 0.3524, 0.4264], ["O", 0.2017, 0.7915, 0.5813], ["O", 0.6272, 0.6332, 0.4056], ["O", 0.634, 0.1571, 0.4014], ["Ta", 0.4791, 0.6173, 0.775], ["Ta", 0.1554, 0.5089, 0.8999], ["O", 0.4763, 0.5496, 0.9314], ["O", 0.0069, 0.4751, 0.9134], ["O", 0.8307, 0.6095, 0.8019], ["O", 0.3897, 0.5006, 0.6991], ["O", 0.2824, 0.659, 0.292], ["O", 0.0447, 0.106, 0.0046], ["O", 0.1508, 0.6871, 0.9113], ["Ta", 0.9222, 0.4362, 0.2507], ["O", 0.5917, 0.0421, 0.9925], ["Ta", 0.5534, 0.6482, 0.036], ["Ta", 0.1424, 0.9138, 0.4936], ["O", 0.4097, 0.7139, 0.0879], ["Ta", 0.5435, 0.1745, 0.272], ["O", 0.3407, 0.9544, 0.1833], ["Ta", 0.3221, 0.8506, 0.0708], ["O", 0.9898, 0.8881, 0.908], ["O", 0.1057, 0.4328, 0.5728], ["O", 0.7254, 0.8919, 0.9443], ["Ti", 0.3439, 0.552, 0.3919], ["O", 0.9834, 0.2462, 0.6683], ["O", 0.9509, 0.0213, 0.2715], ["Ti", 0.7136, 0.9332, 0.6499], ["O", 0.4253, 0.0902, 0.3775], ["O", 0.6176, 0.3806, 0.4755], ["O", 0.1731, 0.5691, 0.7395], ["O", 0.5584, 0.7433, 0.8933], ["O", 0.2195, 0.9715, 0.3689], ["O", 0.3455, 0.7152, 0.7793], ["O", 0.4546, 0.9055, 0.5342], ["Ta", 0.6618, 0.7478, 0.2658], ["O", 0.2947, 0.4396, 0.4994], ["O", 0.41, 0.9071, 0.9512], ["Ta", 0.2808, 0.1018, 0.2723], ["O", 0.1451, 0.1209, 0.1936], ["O", 0.8224, 0.8627, 0.7282], ["O", 0.8749, 0.4721, 0.1015], ["O", 0.211, 0.4483, 0.299], ["O", 0.7412, 0.0811, 0.6032], ["O", 0.2507, 0.0445, 0.5711], ["O", 0.7631, 0.8986, 0.2307], ["O", 0.5898, 0.9566, 0.7465]]}, "run_times": ["r²SCAN and HSE06 on the channel's crystal in our DFT code (4 atoms): 11 s on 16 vCPUs (Intel Xeon).", "melt, quench and vibrations of the glass with PET-MAD, 6 runs (102 atoms): 1,696 to 1,771 s each on 4 vCPUs (AMD EPYC).", "r²SCAN relaxation of the glass in our DFT code, 6 runs (102 atoms): 335 to 1,285 s each on 16 vCPUs (AMD EPYC, Intel Xeon).", "levels of the glass in our DFT code, once with HSE06 and twice with dielectric-dependent PBE0, 6 runs (102 atoms): 290 to 463 s each on 16 vCPUs (AMD EPYC, Intel Xeon).", "melt and quench of the insulator on the channel with PET-MAD, 10 runs (279 atoms): 1,245 to 2,553 s each on 16 vCPUs (AMD EPYC).", "r²SCAN relaxation of the stack in our DFT code, 10 runs (369 atoms): 307 to 922 s each on 16 vCPUs (AMD EPYC, Intel Xeon)."]}